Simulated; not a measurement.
{"formula": "SnS", "space_group": "Pnma", "property": "core-level shift in X-ray photoemission", "of": {"line": "S 2p", "reference": "2H-TaS₂, in space group 194"}, "method": {"name": "r²SCAN without spin–orbit coupling, with a core electron taken out of one atom in a supercell of 64 atoms, and the valence electrons relaxed (ΔSCF). Our own script subtracts the reference crystal's result", "program": "VASP 6.6.1, with our DFT code and pydefect 0.10.1 for a charged supercell's images", "known_error": "In our tests on 31 lines of mostly covalent crystals with a gap and no oxygen or halogen, it missed the measured shifts by 0.3 eV on average, usually too high, and by about 0.9 in diamond, AlN and ZnS, while in ionic oxides most shifts were about 1 eV too high."}, "notes": ["The hole leaves the supercell charged. The screening part includes a correction of +0.14 eV for its periodic images, with the electrons' permittivity of 11.4 to 13.3 that our DFT code gives in r²SCAN.", "Counted from the valence band's top, as the known error's measurements of such crystals are too, a shift tells as much of that top as of the atom's charge. Counted from the Fermi level, as most spectra are, the line would lie higher by up to that top's real distance from the conduction band. The top is r²SCAN's, whose error differs between kinds of state, so a small shift between two crystals with unlike tops may be the functional's.", "A positive shift is a higher binding energy than the reference's. The initial-state part is from the level's depth in the ground state, and the screening part is positive where the hole is screened less well than in the reference. Satellites, vibrations and surfaces are left out.", "The level's depth is from the crystal's own cell, and the screening part from two runs of the supercell with the same settings, with the hole and without. There the hole's atom is a species of its own, and the others may have softer PAW files.", "The reference was calculated at its measured structure."], "caution": "The crystal's structure or ground state is in some doubt; see the notes after the results.", "values": {"binding_energy_from_the_valence_band_top_eV": 161.15, "binding_energy_shift_eV": 0.34, "initial_state_part_eV": 0.3, "screening_part_eV": 0.05, "counted_from": "the valence band's top", "reference_counted_from": "the Fermi level"}, "structure": {"cell": {"a": 11.176, "b": 3.956, "c": 4.444}, "sites": [["Sn", "4c", 0.1186, 0.25, 0.1289], ["S", "4c", 0.3501, 0.25, 0.0154]], "relaxed_in": "r²SCAN+rVV10", "starting_structure": "a measured one from the Crystallography Open Database"}, "ground_state": {"method": "r²SCAN+rVV10", "program": "our DFT code", "energy_above_hull_meV_per_atom": 0, "magnetic_order": "none"}, "notes_on_the_results": {"notes": ["The remaining notes are on the crystal's structure and ground state.", "At its size, the gap in r²SCAN+rVV10 is typically 20 to 40% too narrow, by our tests, and can be under half the real one."]}, "run_times": {"this_property": ["Our DFT code, r²SCAN DFPT permittivity and Born charges with their ground state (8 atoms, 100 k-points, 440-point k-mesh for the density and further k-points of its own for the field's response): 54 s on 16 vCPUs (AMD EPYC).", "pydefect, image-charge correction: 2 s on 4 vCPUs (AMD EPYC).", "Its runs, timed or not, include those on its reference."]}}